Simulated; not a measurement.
{"formula": "Mg2V2O7", "space_group": "P-1", "property": "core-level shift in X-ray photoemission", "of": {"line": "Mg 2p", "reference": "magnesium, in space group 194"}, "method": {"name": "r²SCAN without spin–orbit coupling, with a core electron taken out of one atom in a supercell of 88 atoms, and the valence electrons relaxed (ΔSCF). Our own script subtracts the reference crystal's result", "program": "VASP 6.6.1, with our DFT code and pydefect 0.10.1 for a charged supercell's images", "known_error": "In our tests on 16 lines of oxides with a gap, 11 shifts were 0.4 to 1.5 eV above the measured ones, by 1.1 on average, and the others, which were Ti's and those of the narrow-gap Bi₂O₂Se, were up to 0.8 below them."}, "notes": ["The hole leaves the supercell charged. The screening part includes a correction of +0.54 eV for its periodic images, with the electrons' permittivity of 3.5 to 4.1 that our DFT code gives in r²SCAN.", "Where Mg is bonded to oxygen or fluorine, as here, its line is less sure than usual. In our tests on oxides, a second code's shifts differed from VASP's by 0.3 to 0.5 eV.", "Counted from the valence band's top, as the known error's measurements of such crystals are too, a shift tells as much of that top as of the atom's charge. Counted from the Fermi level, as most spectra are, the line would lie higher by up to that top's real distance from the conduction band. The top is r²SCAN's, whose error differs between kinds of state, so a small shift between two crystals with unlike tops may be the functional's.", "The sites of Mg are numbered as the structure lists them, and a value without a site is the mean over its atoms.", "A positive shift is a higher binding energy than the reference's. The initial-state part is from the level's depth in the ground state, and the screening part is positive where the hole is screened less well than in the reference. Satellites, vibrations and surfaces are left out.", "The level's depth is from the crystal's own cell, and the screening part from two runs of the supercell with the same settings, with the hole and without. There the hole's atom is a species of its own, and the others may have softer PAW files.", "The reference was calculated at its measured structure.", "The remaining notes are on the crystal's structure and ground state.", "A real form can lie above another if it is made at high pressure or temperature. DFT can also misrank two forms, as r²SCAN puts rutile above anatase, and hcp Co above bcc.", "In our tests on thirteen oxides of pentavalent V, the gap in r²SCAN was from 13% narrower than the measured one to 30% wider, and more often wider."], "values": {"binding_energy_from_the_valence_band_top_eV": 47.72, "binding_energy_shift_eV": -1.78, "initial_state_part_eV": -3.97, "screening_part_eV": 2.19, "binding_energy_from_the_valence_band_top_by_site_eV": {"Mg1": 47.58, "Mg2": 47.86}, "binding_energy_shift_by_site_eV": {"Mg1": -1.92, "Mg2": -1.64}, "initial_state_part_by_site_eV": {"Mg1": -4.08, "Mg2": -3.85}, "screening_part_by_site_eV": {"Mg1": 2.17, "Mg2": 2.21}, "counted_from": "the valence band's top", "reference_counted_from": "the Fermi level"}, "structure": {"cell": {"a": 4.93, "b": 5.407, "c": 10.593, "alpha": 101.01, "beta": 102.38, "gamma": 98.56}, "sites": [["Mg", "2i", 0.012, 0.2896, 0.084], ["Mg", "2i", 0.0738, 0.2869, 0.5832], ["V", "2i", 0.3575, 0.2905, 0.8634], ["V", "2i", 0.4621, 0.1524, 0.3598], ["O", "2i", 0.1325, 0.4599, 0.7863], ["O", "2i", 0.1925, 0.0784, 0.933], ["O", "2i", 0.2095, 0.0543, 0.4379], ["O", "2i", 0.2642, 0.6147, 0.5402], ["O", "2i", 0.2929, 0.5813, 0.0449], ["O", "2i", 0.317, 0.2636, 0.2345], ["O", "2i", 0.3981, 0.1193, 0.7096]], "relaxed_in": "r²SCAN", "starting_structure": "a measured one from the Crystallography Open Database"}, "ground_state": {"method": "r²SCAN", "program": "our DFT code", "energy_above_hull_meV_per_atom": 9, "magnetic_order": "none"}, "notes_on_the_results": {"notes": ["The remaining notes are on the crystal's structure and ground state.", "The crystal lies 9 meV per atom above another structure of this formula, a measured one (COD 9009746) in space group P2_1/c."]}, "run_times": {"this_property": ["Our DFT code, r²SCAN DFPT permittivity and Born charges with their ground state (22 atoms, 40 k-points, further k-points of its own for the field's response): 9 s on 16 vCPUs (AMD EPYC).", "pydefect, image-charge correction: 3 s on 4 vCPUs (AMD EPYC).", "Its runs, timed or not, include those on its reference."]}}